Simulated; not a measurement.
{"formula": "K2CuCl4·2H2O", "space_group": "P4_2/mnm", "property": "effective masses", "method": {"name": "r²SCAN without spin–orbit coupling or phonons, as the bare bands' conductivity masses, averaged over each edge's carriers at 300 K", "program": "The DFT code and BoltzTraP2 26.3.1", "known_error": "We have no test on magnets or on bands as narrow as its electrons' and holes', whose masses depend strongly on the functional, and whose real carriers often hop as small polarons."}, "notes": ["A carrier's mass is the harmonic mean over directions.", "The distance to the next band is the least at one k-point, among the states within 0.1 eV of the edge.", "A density-of-states mass is that of one band with both spins which would hold as many carriers.", "The moments are held in their order, which a real crystal may have lost at 300 K. Another order, even of nearly the same energy, can halve or double a heavy mass.", "Coordinates of k are in the reciprocal axes of the conventional cell.", "The remaining notes are on the crystal's structure and ground state.", "r²SCAN can choose the wrong magnetic order, or give one to a crystal that really has none."], "caution": "Some of these results are doubtful; see the notes after them.", "values": {"electron_mass_mₑ": 40, "electron_masses_by_direction_mₑ": {"in the ab plane": 38, "along c": 47}, "electron_density_of_states_mass_mₑ": 18, "effective_density_of_conduction_states_at_300_K_per_cm3": 1.9e+21, "conduction_bottom_at": "near k = (0.17, 0.17, 0.08)", "distance_to_the_next_conduction_band_of_its_spin_eV": 0.0, "distance_to_the_conduction_bottom_of_the_other_spin_eV": 3.56, "hole_mass_mₑ": 3.7, "hole_masses_by_direction_mₑ": {"in the ab plane": 3.2, "along c": 5.2}, "hole_density_of_states_mass_mₑ": 2.6, "effective_density_of_valence_states_at_300_K_per_cm3": 1.1e+20, "valence_top_at": "Γ", "distance_to_the_next_valence_band_of_its_spin_eV": 0.07, "distance_to_the_valence_top_of_the_other_spin_eV": 0.03}, "structure": {"cell": {"a": 7.433, "c": 7.878}, "sites": [["K", "4d", 0, 0.5, 0.25], ["Cu", "2a", 0, 0, 0], ["O", "4e", 0, 0, 0.2471], ["H", "8j", 0.0757, 0.0757, 0.3201], ["Cl", "4f", 0.2164, 0.2164, 0], ["Cl", "4g", 0.2769, 0.7231, 0]], "relaxed_in": "r²SCAN", "starting_structure": "a measured one from the Crystallography Open Database"}, "ground_state": {"method": "r²SCAN", "program": "dft", "energy_above_hull_meV_per_atom": 3, "magnetic_order": "ferromagnetic"}, "notes_on_the_results": {"notes": ["HSE06 puts the conduction bottom at Γ, so the electrons' masses may differ from these.", "The gap of these bands, 1.51 eV, is well under HSE06's, 3.39, but HSE06 can overstate the gaps of such compounds, so either may be the nearer.", "The remaining notes are on the crystal's structure and ground state.", "Without a U, the gap in r²SCAN of a compound with moments on an open d shell can be several times too narrow."]}, "run_times": {"this_property": ["r²SCAN single point with band energies, 6 runs (26 atoms, 128 k-points, spin-polarised): from 12 s (bands at 1 k-point) to 62 s (bands at 320 k-points) on 16 vCPUs (AMD EPYC), summing to 3.5 min.", "BoltzTraP2, band interpolation and Boltzmann transport (26 atoms, 7 bands, 163 irreducible k-points): 3 s on 4 vCPUs (AMD EPYC).", "Together these used 57 vCPU-minutes."]}}